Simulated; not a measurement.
{"formula": "MgCd2Te3", "space_group": "Cc", "property": "point defect", "of": {"defect": "interstitial Cd"}, "method": {"name": "r²SCAN+rVV10 supercell at one k-point, searched from several starting structures in PBEsol, corrected for its size, and set against HSE06's band edges", "program": "VASP 6.6.1, with our DFT code for the band edges and the permittivity, and pydefect 0.10.1 for the correction", "known_error": "This sort of defect wasn't checked systematically, but donors' levels deeper than 0.1 eV were 0.4 eV from measured ones on average, and anion vacancies' 0.6 eV; formation energies were 0.5 eV off for Schottky and Frenkel pairs, nearly all in halides, and a like calculation of neutral oxygen vacancies was 0.8 eV off."}, "notes": ["Charges from +2 to 0 were calculated, in a supercell of 48 atoms whose images lie 12.1 Å apart. There, at one mean-value k-point, away from Γ, VASP relaxed 19 defect structures with PBEsol, and then, with r²SCAN+rVV10, the best at each charge that the defect held. A relaxation stops, often at its first step in the second functional, once it is predicted to gain under 4 meV more in the first or 8 meV in the second, and that gain is counted. One that runs out of steps may have up to 50 meV left. The size correction (after Kumagai and Oba) uses a static permittivity of 9.1 to 9.2 by axis.", "Each charge's spin was chosen at a k-point that splits degenerate levels, and in PBEsol unless another came close there, so a higher one may be the true one. Only its likeliest places were calculated, so a lower one may have been missed. Only the nearest neighbours are listed, so longer bonds may be left out.", "The remaining notes are on the crystal's structure and ground state.", "The gap in r²SCAN+rVV10 is typically 20 to 30% too narrow, by our tests.", "With spin–orbit coupling a gap in r²SCAN+rVV10 is usually too narrow, so it needn't be nearer the real one than the gap without."], "structure": {"cell": {"a": 7.946, "b": 13.766, "c": 7.953, "beta": 109.47}, "sites": [["Mg", "4a", 0, 0.0829, 0], ["Cd", "4a", 0.0007, 0.2493, 0.5018], ["Cd", "4a", 0.0013, 0.4166, 0.0012], ["Te", "4a", 0.3715, 0.0836, 0.1244], ["Te", "4a", 0.3776, 0.2522, 0.6251], ["Te", "4a", 0.3784, 0.4189, 0.1291]], "relaxed_in": "r²SCAN+rVV10", "starting_structure": "a calculated one from the Alexandria database"}, "values": {"host_band_gap_eV": 2.15, "stable_charges": [2, 0], "further_charges_may_be_stable": true, "transition_levels": [{"charges": "+2/0", "above_valence_band_eV": 1.56, "below_conduction_band_eV": 0.59}], "formation_energy_with_fermi_level_at_valence_band_top_eV": {"+2": -1.09, "+1": 0.53, "0": 2.02}, "formation_energy_with_fermi_level_in_mid_gap_eV": 1.06, "growth_for_these_energies": {"favours_the_defect": "most", "chemical_potentials_from_elements_at_0_K_eV": {"Cd": 0.0}, "in_equilibrium_with": ["elemental Cd"]}, "opposite_growth": {"chemical_potentials_from_elements_at_0_K_eV": {"Cd": -0.94}, "in_equilibrium_with": ["solid CdTe from the Materials Project", "solid MgTe from the Materials Project", "solid MgTe₂ from the Materials Project"], "adds_to_formation_energy_eV": 0.95}, "capture_of_a_carrier": {"charge_before": 0, "captures": "hole", "zero_phonon_line_eV": 1.49, "relaxation_energy_eV": 0.23, "mean_phonon_energy_meV": 19, "huang_rhys_factor": null, "classical_barrier_to_nonradiative_capture_eV": null, "emission_peak_if_radiative_eV": 1.26, "emission_width_at_300_K_eV": 0.26}}, "ground_state": {"method": "r²SCAN+rVV10", "program": "our DFT code", "energy_above_hull_meV_per_atom": 2, "magnetic_order": "none"}, "notes_on_the_results": {"notes": ["Aligned by the mean electrostatic potential, HSE06's valence-band top lies 0.24 eV below r²SCAN+rVV10's, and its conduction-band bottom 0.13 eV above r²SCAN+rVV10's, whose gap is 1.78 eV with the supercell's settings. These values leave out spin–orbit coupling, which narrows the ground state's gap by 0.26 eV. Unless it is said below, a deep level stays put while those edges move, so its depth changes by that edge's shift.", "The level (+2/0) takes more than one electron at once, but there the charge +1 lies 0.07 eV higher, so near that a negative U isn't shown.", "At a charge of +2, it has 4 Te at 2.78 to 2.92 Å and 1 Mg at 3.36 Å, and one Mg atom has moved 3.2 Å away from it. At a charge of 0, it has 2 Mg at 2.84 to 2.88 Å, 2 Cd at 2.90 to 2.93 Å and 6 Te at 3.25 to 3.38 Å.", "These energies put the crystal 2 meV per atom above its competing phases of other formulas, which is within the functional's error, so it is taken as level with them, which narrows the chemical potentials' range or fixes them.", "At a charge of 0 the defect can capture a hole from the valence-band top, which frees 1.49 eV. The atoms then move, and give 0.23 eV to phonons, so the emission peaks at 1.26 eV. Of that relaxation, 0.07 eV is the correction for the cell's size, mostly for the ions' polarisation beyond it. The motion and its forces are only those within the cell. By the forces that set off that motion, the phonons' mean energy is 19 meV. That makes the band 0.16 eV wide at half its height in the cold, and 0.26 eV at 300 K. The classical barrier to capture and the Huang–Rhys factor are too sensitive to the small forces that were left on the initial structure to be given. Any error in HSE06's gap passes into these energies. This capture is at the level (+1/0), 1.49 eV above the valence-band top and 0.65 eV below the conduction-band bottom. That isn't among the levels above, since the state at a charge of +1 misses being stable by 0.07 eV where it comes nearest. In that state, with one unpaired electron and 44% of the atoms' spin on one Cd, it has 2 Mg at 3.00 Å, 2 Cd at 2.99 Å and 6 Te at 3.17 to 3.29 Å. Stiff modes rule the phonons' mean energy, so a Huang–Rhys factor made from it would be a lower bound. In our tests in GaN, this method's emission peaks were 0.15 to 0.9 eV too low.", "No run was made at a negative charge, since the search stops where PBEsol shows no level of the defect's own for more electrons, so such a state isn't ruled out. At charges of +2 and 0, eight of the structures began with this Cd exchanged with a nearby Mg, or in a further void, between cations. Low-lying results were relaxed at neighbouring charges too. The promising ones were relaxed with r²SCAN+rVV10 too, and were to count only where they lay over 0.05 eV below the best other structure. In VASP's runs with r²SCAN+rVV10, those led to a lower structure than the rest of the search did, by 0.24 eV at +2, 0.16 eV at +1 and 0.39 eV at 0. At +2 this Cd has taken the place of one Mg, and lies 0.16 Å from that site. So the defect is there really Cd on Mg's site, with an interstitial Mg 3.36 Å away. At +2 that Mg has 4 Te at 2.79 to 2.82 Å and 3 Cd at 3.36 to 3.39 Å. At +1 and 0 this Cd still lies between the sites, and has taken no other element's. No barrier between the forms was calculated, so a higher one may persist, with other levels. Not every stable charge has that form, and a level between two forms holds only in equilibrium, since the atoms have to change places. The distortions that might trap a carrier at +2 were sought only on the Cd and the atoms nearest it, which needn't include the displaced Mg. Once this Cd has the site of one Mg, and that atom lies about 5.0 Å away or more, the two are taken as separate defects, and aren't counted here. Those may together cost less.", "Where this defect's charge is +2, an atom has left its site, or a carrier lies some way off, so the defect has no clear centre. The size correction's point charge is then put at whichever of several places, among the defect's parts, makes the correction largest. One point charge describes so extended a defect only roughly, so that energy and its levels are less sure.", "With the Fermi level less than 0.55 eV above the valence-band top its energy is below zero, so it would form until it had pushed the Fermi level back."]}, "run_times": {"this_property": ["Our DFT code, r²SCAN single point, 2 runs (12 atoms): 16 s (3×3×3 k-mesh) and 43 s (96 k-points) on 4 vCPUs (Intel Xeon 6975P-C).", "Our DFT code, r²SCAN single point with band energies, 3 runs (12 atoms): from 18 s (3×3×3 k-mesh, bands at 5 k-points) to 40 s (3×3×3 k-mesh, bands at 80 k-points) on 4 vCPUs, summing to 88 s.", "Our DFT code, HSE06 single point (12 atoms, 3×3×3 k-mesh): 2.4 min on 16 vCPUs (AMD EPYC).", "Our DFT code, r²SCAN DFPT Γ-point phonons, permittivity and Born charges with their ground state (12 atoms, 36 k-points, 180-point k-mesh for the density and further k-points of its own for the field's response): 11 s on one H100 GPU.", "pydefect, finite-size charge corrections, 17 runs: 2 to 6 s each on 4 vCPUs, summing to 55 s.", "Its runs, timed or not, include those on the perfect crystal, and any on an element, but not those behind its hull of competing phases."]}}